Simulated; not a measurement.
{"formula": "Cs2NaGaF6", "space_group": "R-3m", "property": "Seebeck coefficient against doping and temperature", "of": {"carriers": "holes"}, "method": {"name": "Boltzmann equation at a constant relaxation time, on HSE06's bands with spin–orbit coupling", "program": "The DFT code and BoltzTraP2 26.3.1", "known_error": "In our only tests with gaps over 1 eV in r²SCAN, on three oxides and TiCoSb, whose gaps reach 2.2 eV, it fell short of all 14 measured coefficients, typically by a third. Our tests had bands that were fitted to HSE06's levels at fewer k-points. Our checks add no k-points between the lines that a note describes, so a value can occasionally be off by several times what they show, above all where many bands cross near an edge, as in a supercell."}, "notes": ["Each mass is that of one parabolic band with as many holes and the same conductivity or Seebeck coefficient.", "The values without an axis are for grains of all orientations side by side.", "While one sign of carrier conducts, the coefficient depends on how the relaxation time changes with energy, and not on its length. The second set of values has scattering in proportion to the density of states, which in doped crystals missed measurements by more, nearly always falling short, and sometimes had the wrong sign.", "Doping only moves the Fermi level in the static crystal's bands, which is crude at 10²¹ per cm³. Phonon drag and polarons are left out, and whether the crystal can be so doped or so heated isn't calculated.", "The remaining notes are on the crystal's structure and ground state.", "The gap of a halide in r²SCAN is typically 25 to 35% too narrow, by our tests."], "caution": "Some of these results are doubtful; see the notes after them.", "values": {"net_doping_per_cm3": [1e+18, 1e+19, 1e+20, 1e+21], "seebeck_coefficient_microvolt_per_K": {"300 K": [796, 598, 400, 202], "600 K": [885, 687, 488, 293], "900 K": [938, 739, 541, 344]}, "seebeck_coefficient_with_scattering_by_density_of_states_microvolt_per_K": {"300 K": [780, 582, 383, 183], "600 K": [861, 662, 464, 268], "900 K": [924, 726, 528, 331]}, "seebeck_coefficient_by_axis_microvolt_per_K": {"a": {"300 K": [802, 603, 405, 206], "600 K": [886, 688, 490, 294], "900 K": [936, 737, 539, 342]}, "c": {"300 K": [773, 574, 376, 182], "600 K": [878, 680, 482, 287], "900 K": [null, null, null, null]}}, "conductivity_over_relaxation_time_1e18_per_ohm_m_s": {"300 K": [0.00097, 0.0097, 0.096, 0.87], "600 K": [0.00054, 0.0054, 0.054, 0.52], "900 K": [0.00041, 0.0041, 0.041, 0.4]}, "conductivity_over_relaxation_time_by_axis_1e18_per_ohm_m_s": {"a": {"300 K": [0.0012, 0.012, 0.12, 1.1], "600 K": [0.00068, 0.0068, 0.068, 0.65], "900 K": [0.00052, 0.0052, 0.051, 0.5]}, "c": {"300 K": [0.00054, 0.0054, 0.053, 0.45], "600 K": [0.00027, 0.0027, 0.027, 0.25], "900 K": [null, null, null, null]}}, "fermi_level_below_the_valence_band_top_eV": {"300 K": [-0.2, -0.14, -0.08, -0.02], "600 K": [-0.45, -0.33, -0.21, -0.09], "900 K": [-0.72, -0.54, -0.36, -0.18]}, "conductivity_mass_in_electron_masses": {"300 K": [29, 29, 29, 32], "600 K": [52, 52, 52, 55], "900 K": [68, 69, 69, 70]}, "seebeck_mass_in_electron_masses": {"300 K": [10, 10, 10, 9.8], "600 K": [10, 10, 10, 10], "900 K": [10, 10, 10, 10]}, "highest_power_factor_over_relaxation_time_1e10_W_per_m_K2_s": {"300 K": 3.5, "600 K": 4.4, "900 K": 4.7}, "doping_at_that_power_factor_per_cm3": {"300 K": 1e+21, "600 K": 1e+21, "900 K": 1e+21}, "seebeck_coefficient_at_that_power_factor_microvolt_per_K": {"300 K": 202, "600 K": 293, "900 K": 344}, "gap_of_these_bands_eV": 8.6}, "structure": {"cell": {"a": 6.227, "c": 30.17}, "sites": [["Cs", "6c", 0, 0, 0.1278], ["Cs", "6c", 0, 0, 0.2818], ["Na", "6c", 0, 0, 0.403], ["Ga", "3a", 0, 0, 0], ["Ga", "3b", 0, 0, 0.5], ["F", "18h", 0.1411, 0.8589, 0.4621], ["F", "18h", 0.1458, 0.8542, 0.036]], "relaxed_in": "r²SCAN", "starting_structure": "a calculated one from the Materials Project"}, "ground_state": {"method": "r²SCAN", "program": "dft", "energy_above_hull_meV_per_atom": 0, "magnetic_order": "none"}, "notes_on_the_results": {"notes": ["The holes are so heavy that they may hop rather than move in bands, which the calculation assumes.", "HSE06's levels were calculated at every k-point. A rough fit to them, from r²SCAN's bands, served only to choose the first of those k-points.", "The bands have a gap of 8.60 eV, against a gap of 7.30 eV in r²SCAN with spin–orbit coupling.", "Within 0.3 eV of their top, the valence bands have maxima at the zone-boundary point k = (0, 0, 1.5) (one valley), at Γ (one valley, 0.05 eV lower), at Γ (one valley, 0.06 eV lower), at the zone-boundary point k = (0, 0, 1.5) (one valley, shared by 2 bands, 0.10 eV lower) and further off at other points. Here k is in the reciprocal axes of the conventional cell. Valleys with a barrier of under 15 meV between them count as one. Where two bands cross, the interpolation can make the crossing look like a valley.", "The sums count the calculated bands' states within 1.2 eV of the band edges, with BoltzTraP2's limit on the Fermi function's argument (fd._FD_XMAX) set to 60. For the second set, our script finds the mean squared velocity at each energy in bins of 0.005 meV, on up to eight randomly shifted k-meshes.", "BoltzTraP2 interpolated the bands from 146 k-points that symmetry leaves distinct, and misses further points near the edges by about 1 meV. The crystal's lattice planes lie up to 10.1 Å apart, so each k-point near a band edge was put on a line of 12 across the zone, at right angles to those planes. As a check, the sums were repeated with lines of half as many, and with a Fourier series that is smoother from one line to the next, each time with other random shifts. That changes the given tables of Seebeck coefficients and conductivities by 4% or less, with a coefficient's size taken as at least 86 μV/K and at most 500. Any that it changes by over 5%, or doesn't give, is null, as is an axis's coefficient wherever its conductivity is. So is any mass or power factor that rests on one, or itself changes by over 10%, or whose best doping isn't settled.", "The highest power factor is sought among the dopings of 10¹⁷ to 10²¹ per cm³ that give the coefficient the carriers' own sign, and leave the Fermi level within 0.5 eV of the gap. At 300, 600 and 900 K it is still rising at one of those limits."]}, "run_times": {"this_property": ["r²SCAN+SOC single point with band energies, 4 runs (20 atoms, 32 k-points): from 11 s (bands at 4 k-points) to 32 s (bands at 50 k-points) on 16 vCPUs (AMD EPYC), summing to 87 s.", "Gaussian-process model of a hybrid's correction to the bands, 4 runs: 1 to 3 s each on 4 vCPUs (Intel Xeon), summing to 7 s.", "HSE06+SOC single point with band energies, 4 runs (20 atoms, 16 k-points, light settings): from 93 s (bands at 9 k-points) to 1.8 min (bands at 12 k-points) on 32 vCPUs (AMD EPYC), summing to 6.8 min.", "HSE06+SOC single point with band energies, 4 runs (20 atoms, 16 k-points, light settings): from 5.5 min (bands at 43 k-points) to 14 min (bands at 44 k-points) on 32 vCPUs (Intel Xeon), summing to 38 min.", "BoltzTraP2, band interpolation and Boltzmann transport, 3 runs (20 atoms, 29 bands): from 90 s (146 irreducible k-points) to 1.7 min (106 irreducible k-points) on 4 vCPUs (Intel Xeon), summing to 4.8 min.", "BoltzTraP2, band interpolation and search for valleys (20 atoms, 29 bands, 60 irreducible k-points): 7 s on 4 vCPUs (Intel Xeon).", "Together these used 25 vCPU-hours."]}}